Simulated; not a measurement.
{"reaction": "Sn(iPr)Cl3 → SnHCl3 + propene", "what": "β-Hydride elimination from iPr in trichloro(isopropyl)tin, in the gas", "ligands": {"iPr": "isopropyl"}, "about": "Each species is calculated as one uncharged molecule in vacuum, in its lowest form found, whatever its form in a real solid, liquid or vapour. Molecules are chosen to fill series, and some have never been made.", "series": ["β-Hydride elimination from iPr in M(iPr)Cl3, in the gas", "β-Hydride elimination from X in SnCl3X, in the gas", "β-Hydride elimination from iPr in Sn(iPr)Z3, in the gas"], "method": {"program": "The DFT code, in Gaussian basis sets, with all electrons and scalar relativity (X2C).", "structures": "Shapes, conformers and spins were searched with the learned potential OrbMol-v2. The lowest few of each spin were then relaxed in PBE0-D3(BJ), which also gave the harmonic vibrations. That used x2c-TZVPPall on C and H, and the energies' basis on other atoms.", "energies": "Single points on those structures, each with a search for lower electronic states, in x2c-TZVPPall (quadruple zeta from K on) with added diffuse functions, and with no counterpoise correction. Open shells are unrestricted, and so is a singlet where that lowers it. Each species has the spin that is lowest in ωB97M-V, which is the main method. ωB97M(2) is a double hybrid.", "CCSD(T)": "On restricted Hartree–Fock orbitals, in x2c-TZVPPall, plus MP2's change on going to x2c-QZVPPall with added diffuse functions. Hf to Hg instead have cc-pwCVTZ-PP and cc-pwCVQZ-PP, with core potentials. The valence is correlated, with any shells just under it, and the rest is frozen. It isn't extrapolated to a complete basis.", "thermal_terms": "An ideal gas at 1 bar, of rigid rotors with PBE0-D3(BJ)'s unscaled harmonic vibrations. The entropy of modes under about 100 cm⁻¹ is damped by Grimme's formula. Only one conformer counts, so entropies and free energies of floppy molecules are rough. All the methods share these terms, and the spin–orbit shift.", "charges_and_bond_orders": "Intrinsic charges and spin populations come from the DFT code's own form of intrinsic atomic orbitals, and bond orders are Wiberg–Mayer indices in similar orbitals.", "spin_orbit_coupling": "Its shift is that of self-consistent two-component PBE0, in a triple-zeta basis with spin–orbit core potentials on heavy atoms. A light degenerate radical has its first-order lowering instead, and a free F, Cl or Br atom has its hydride's shift plus that lowering (an atom's from the DFT code's built-in PBE atom)."}, "check_against_measurements": "This kind of step is unchecked, as the check had no such case. On 16 measured enthalpies of reductive elimination (of H2, CH4, SiH4 or a halogen, mostly from groups 13 and 14), ωB97M-V is off by a mean of 11 kJ/mol (3.7%), and passes the marks that were set beforehand.", "check_of_the_search": "Of 139 random reactions that were searched again, with 2.5 times the effort and other random starts, 0 of 263 species and 2 of 32 saddles came out over 4 kJ/mol lower. The largest fall in a barrier was 41 kJ/mol (13%). The reaction enthalpies moved by a mean of 0.1 kJ/mol (0.04%). That leaves out 1 whose repeat hadn't ended.", "products_less_reactants": {"enthalpy_at_298_K_kJ_per_mol": {"ωB97M-V": 122.1, "PBE0-D3(BJ)": 135.0, "r²SCAN-D4": 127.4, "ωB97M(2)": 126.2, "CCSD(T)": 124.9}, "agreement": "The 5 values agree on its sign. They span 13 kJ/mol, or 11% of ωB97M-V's.", "its_parts_kJ_per_mol": {"ωB97M-V electronic energy": 139.8, "spin–orbit shift": 0.0, "PBE0-D3(BJ) zero-point energy": -17.9, "heating to 298 K": 0.2}, "PBE0-D3(BJ)_entropy_at_298_K_J_per_mol_K": 164, "ωB97M-V_Gibbs_energy_at_1_bar_kJ_per_mol": {"298 K": 73, "500 K": 38, "700 K": 2}, "D3(BJ)_dispersion's_part_of_PBE0's_value_kJ_per_mol": 15.5}, "barrier": {"path": "One step, in the reactant's spin, in which a hydrogen moves from the ligand's β carbon to the centre, through a four-membered ring. No other mechanism was searched, and one may be faster.", "search": "It's the lowest found in 16 tries with the learned potential OrbMol-v2, refined in PBE0-D3(BJ). It was followed downhill to both sides in PBE0-D3(BJ) too.", "check_against_measurements": "This reaction counts as unchecked, as the check had too few cases like it. A check on 9 measured activation energies (of β-hydride elimination from alkyls of B, Al and Ga, and of the decay of SiH4, Si2H6 and GeH4) missed its marks, as only 5 gave a saddle in PBE0. With ωB97M-V added for such saddles, 9 of the same cases give one, and ωB97M-V is off by a mean of 10 kJ/mol (6.3%), and most on Si2H6, whose saddle lies under its products. Its changes between like molecules are 83% off, and too few are clear for a verdict.", "from_the_separate_reactants_to_the_saddle_without_tunnelling": {"enthalpy_at_298_K_kJ_per_mol": {"ωB97M-V": 315.2, "PBE0-D3(BJ)": 308.7, "r²SCAN-D4": 297.8, "ωB97M(2)": 320.4, "CCSD(T)": 320.3}, "agreement": "The 5 values agree on its sign. They span 23 kJ/mol, or 7% of ωB97M-V's.", "its_parts_kJ_per_mol": {"ωB97M-V electronic energy": 331.4, "spin–orbit shift": 0.1, "PBE0-D3(BJ) zero-point energy": -15.0, "heating to 298 K": -1.3}, "PBE0-D3(BJ)_entropy_at_298_K_J_per_mol_K": -4, "ωB97M-V_Gibbs_energy_at_1_bar_kJ_per_mol": {"298 K": 316, "500 K": 316, "700 K": 316}, "D3(BJ)_dispersion's_part_of_PBE0's_value_kJ_per_mol": -2.4}, "saddle_in_PBE0-D3(BJ)": {"imaginary_wavenumber_cm⁻¹": 948, "breaking": [{"bond": "C–H", "length_Å": 1.776, "order": 0.26}, {"bond": "Sn–C", "length_Å": 2.281, "order": 0.47}], "forming": [{"bond": "Sn–H", "length_Å": 1.851, "order": 0.49}], "moving_hydrogen's_intrinsic_charge_e": -0.14, "centre's_intrinsic_charge_e": 1.22, "atoms_Å": "Sn 0.000 0.000 0.000; C 0.935 1.847 2.376; C 1.578 0.993 1.314; C 1.884 -0.367 1.534; H 0.357 2.660 1.933; H 0.257 1.265 3.002; H 1.696 2.291 3.022; H 2.201 1.499 0.580; H 0.794 -1.509 0.719; H 2.676 -0.852 0.977; H 1.580 -0.854 2.455; Cl -1.066 1.896 -0.914; Cl 1.124 -0.553 -1.983; Cl -1.775 -0.486 1.458"}}, "rates": {"method": "Transition-state theory for this one path, with no tunnelling or recrossing. It's capped where the step or its reverse would outrun the collisions of hard spheres 5 Å across. It's the forward rate alone, in the high-pressure limit, so a small molecule at a reactor's pressure can be far slower, and a surface far faster. The rates aren't checked against measurements, and an error of 10 kJ/mol changes one 8-fold at 300 °C. The methods share their entropies, whose error can be tenfold too, and isn't in the spread.", "200 °C": {"log10_of_the_rate_per_s": {"ωB97M-V": -21.9, "PBE0-D3(BJ)": -21.2, "r²SCAN-D4": -20.0, "ωB97M(2)": -22.5, "CCSD(T)": -22.5}, "spread_across_methods_in_powers_of_ten": 2.5, "in_ωB97M-V": {"set_by": "the saddle", "ΔH_kJ_per_mol": 315, "log10_of_the_prefactor_of_exp(−ΔH/RT)_per_s": 12.8}}, "300 °C": {"log10_of_the_rate_per_s": {"ωB97M-V": -15.7, "PBE0-D3(BJ)": -15.1, "r²SCAN-D4": -14.1, "ωB97M(2)": -16.2, "CCSD(T)": -16.2}, "spread_across_methods_in_powers_of_ten": 2.1, "in_ωB97M-V": {"set_by": "the saddle", "ΔH_kJ_per_mol": 315, "log10_of_the_prefactor_of_exp(−ΔH/RT)_per_s": 13.0}}, "400 °C": {"log10_of_the_rate_per_s": {"ωB97M-V": -11.4, "PBE0-D3(BJ)": -10.9, "r²SCAN-D4": -10.0, "ωB97M(2)": -11.8, "CCSD(T)": -11.8}, "spread_across_methods_in_powers_of_ten": 1.8, "in_ωB97M-V": {"set_by": "the saddle", "ΔH_kJ_per_mol": 315, "log10_of_the_prefactor_of_exp(−ΔH/RT)_per_s": 13.1}}}, "species": [{"species": "Sn(iPr)Cl3", "name": "trichloro(isopropyl)tin", "formula": "C3H7Cl3Sn", "spin": "singlet", "starts_relaxed": {"by the learned potential": 16, "by DFT, until clearly higher": 2}, "in_PBE0-D3(BJ)": {"bonds_to_the_centre": [{"ligand": "iPr", "count": 1, "distances_Å": {"Sn–C": 2.149}, "bond_order": 0.81, "relaxed_force_constant_N_per_m": 190, "ligand's_intrinsic_charge_e": -0.13}, {"ligand": "Cl", "count": 3, "distances_Å": {"Sn–Cl": 2.32}, "bond_order": 0.82, "relaxed_force_constant_N_per_m": 221, "ligand's_intrinsic_charge_e": -0.38}], "angles_degrees": {"C–Sn–Cl": [110, 113], "Cl–Sn–Cl": [106, 107]}, "centre's_charge_e": {"intrinsic": 1.24, "Bader": 1.88}, "dipole_moment_D": 4.09, "highest_filled_level_eV": -8.4, "orbital_gap_eV": 6.42, "zero_point_energy_kJ_per_mol": 254.8, "entropy_at_298_K_J_per_mol_K": 444, "strongest_harmonic_infrared_bands_[cm⁻¹,km/mol]": [[360, 32], [378, 138], [1183, 23], [1225, 35], [3037, 40]], "atoms_Å": "Sn 0.000 0.000 0.000; C -0.367 -2.253 1.967; C -1.200 -1.522 0.929; C -1.767 -2.436 -0.143; H 0.476 -2.774 1.509; H 0.023 -1.583 2.734; H -0.985 -3.007 2.465; H -2.001 -0.957 1.411; H -0.974 -2.961 -0.681; H -2.373 -1.895 -0.872; H -2.404 -3.194 0.323; Cl 1.782 -0.953 -1.141; Cl -1.175 1.262 -1.550; Cl 0.915 1.487 1.525"}}, {"species": "SnHCl3", "name": "trichlorohydridotin", "formula": "HCl3Sn", "spin": "singlet", "starts_relaxed": {"by the learned potential": 16, "by DFT, until clearly higher": 3}, "in_PBE0-D3(BJ)": {"bonds_to_the_centre": [{"ligand": "H", "count": 1, "distances_Å": {"Sn–H": 1.694}, "bond_order": 0.86, "relaxed_force_constant_N_per_m": 234, "ligand's_intrinsic_charge_e": -0.12}, {"ligand": "Cl", "count": 3, "distances_Å": {"Sn–Cl": 2.302}, "bond_order": 0.85, "relaxed_force_constant_N_per_m": 241, "ligand's_intrinsic_charge_e": -0.35}], "angles_degrees": {"Cl–Sn–Cl": [107], "Cl–Sn–H": [112]}, "centre's_charge_e": {"intrinsic": 1.18, "Bader": 1.91}, "dipole_moment_D": 2.01, "highest_filled_level_eV": -9.43, "orbital_gap_eV": 7.14, "zero_point_energy_kJ_per_mol": 27.5, "entropy_at_298_K_J_per_mol_K": 344, "strongest_harmonic_infrared_bands_[cm⁻¹,km/mol]": [[130, 10], [379, 12], [391, 166], [550, 106], [1995, 54]], "atoms_Å": "Sn 0.000 0.000 0.000; H 0.403 -1.642 0.093; Cl 0.072 0.768 -2.169; Cl 1.448 1.296 1.235; Cl -2.123 0.397 0.797"}}, {"species": "propene", "name": "propene", "formula": "C3H6", "smiles": "C=CC", "spin": "singlet"}], "run_times": ["search over shapes, conformers and spins, with the learned potential OrbMol-v2, 3 runs (5 to 14 atoms): 15 to 51 s each on 4 vCPUs (AMD EPYC).", "PBE0-D3(BJ) relaxations and vibrations, in the DFT code (14 atoms): 190 s on 8 vCPUs (AMD EPYC).", "single points in four functionals, with PBE0's charges and bond orders, in the DFT code, 2 runs (14 atoms): 107 to 120 s each on 8 vCPUs (AMD EPYC).", "PBE0-D3(BJ) relaxations and vibrations, in the DFT code, 2 runs (5 to 9 atoms): 12 to 169 s each on 4 vCPUs (AMD EPYC).", "single points in four functionals, with PBE0's charges and bond orders, in the DFT code, 2 runs (5 to 9 atoms): 27 to 54 s each on 4 vCPUs (AMD EPYC).", "PBE0 single points without and with spin–orbit coupling, in the DFT code, 4 runs (5 to 14 atoms): 4 to 25 s each on 4 vCPUs (AMD EPYC).", "CCSD(T) in a triple-zeta basis, and MP2 in a quadruple-zeta one, in the DFT code, 2 runs (14 atoms): 181 to 259 s each on 16 vCPUs (AMD EPYC).", "CCSD(T) in a triple-zeta basis, and MP2 in a quadruple-zeta one, in the DFT code, 2 runs (5 to 9 atoms): 7 to 21 s each on 8 vCPUs (AMD EPYC).", "search for the saddle point, with the learned potential OrbMol-v2 (14 atoms): 208 s on 4 vCPUs (AMD EPYC).", "PBE0-D3(BJ) saddle search and vibrations, in the DFT code (14 atoms): 496 s on 8 vCPUs (AMD EPYC)."]}